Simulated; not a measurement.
{"formula": "C10H4Br4N2", "space_group": "Cc", "property": "Bader charges", "method": {"name": "r²SCAN+rVV10, with Bader's analysis of the density", "program": "our DFT code", "known_error": "In our tests on over 100 crystals, our DFT code's and VASP's mean charges of an element differed by 0.01 e in the median, and by about 0.3 e at most, in perchlorates, where our DFT code's match a calculation with all the electrons."}, "notes": ["Sites are numbered by element in the order of the structure's list, and are given only where an element's atoms differ by 0.05 e or more.", "A Bader charge is not an oxidation state: in a salt it's usually smaller, and in an alloy it also counts how the atoms share the space.", "Our own script averages the atoms' charges, and gives any maximum of the density on a bond between two like atoms of a non-metal or metalloid to those atoms.", "The remaining notes are on the crystal's structure and ground state.", "In a crystal of molecules, the gap in r²SCAN+rVV10 was typically 35 to 45% narrower than by G₀W₀ in our tests."], "structure": {"cell": {"a": 7.974, "b": 20.339, "c": 8.208, "beta": 116.44}, "sites": [["C", "4a", 0, 0.0086, 0], ["C", "4a", 0.0271, 0.0761, 0.0345], ["C", "4a", 0.1874, 0.0937, 0.1916], ["C", "4a", 0.2186, 0.3125, 0.1539], ["C", "4a", 0.2257, 0.275, 0.4142], ["C", "4a", 0.2637, 0.0185, 0.7509], ["C", "4a", 0.3097, 0.0465, 0.303], ["C", "4a", 0.3393, 0.3259, 0.5164], ["C", "4a", 0.3356, 0.3651, 0.2381], ["C", "4a", 0.3967, 0.3719, 0.4255], ["H", "4a", 0.2155, 0.1455, 0.2244], ["H", "4a", 0.384, 0.3291, 0.6614], ["H", "4a", 0.3809, 0.3982, 0.1624], ["H", "4a", 0.4346, 0.0595, 0.4244], ["N", "4a", 0.1136, 0.0373, 0.6049], ["N", "4a", 0.1647, 0.268, 0.2375], ["Br", "4a", 0.1304, 0.2989, 0.8991], ["Br", "4a", 0.1583, 0.2074, 0.5336], ["Br", "4a", 0.2821, 0.4761, 0.7984], ["Br", "4a", 0.4229, 0.0871, 0.8956]], "relaxed_in": "r²SCAN+rVV10", "starting_structure": "a measured one from the Crystallography Open Database"}, "values": {"mean_charges_e": {"C": 0.24, "H": 0.11, "N": -1.31, "Br": -0.06}, "charges_of_unlike_sites_e": {"C1": 0.57, "C2": 0.04, "C3": -0.01, "C4": 0.56, "C5": 0.57, "C6": 0.56, "C7": 0.04, "C8": 0.04, "C9": 0.03, "C10": 0.01}, "mean_basin_volumes_Å3": {"C": 9.7, "H": 6.1, "N": 15.0, "Br": 35.9}}, "ground_state": {"method": "r²SCAN+rVV10", "program": "our DFT code", "energy_above_hull_meV_per_atom": 294, "magnetic_order": "none"}, "run_times": {"this_property": ["Our DFT code, r²SCAN+rVV10 single point with Bader charges (40 atoms, 75 k-points): 23 s on 16 vCPUs (AMD EPYC)."]}}